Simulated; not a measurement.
{"material": "amorphous SiO₂/largely crystalline HfO₂ with an oxide layer of 50% Be and 50% P", "family": "dipole layers between amorphous silica and largely crystalline hafnia", "design": {"dopant": "Be", "codopant": "P", "share": 50}, "added_cations_1e14_per_cm2": {"Be": 3.63, "P": 3.63}, "method": "Learned potentials made this structure. NEP89 quenched the two films, and PET-MAD relaxed them, and then, with every mass set to 25 u, melted the middle of the stack at 5000 K, held it at 3200 K for 4.5 ps, cooled it to 1400 K in 9 ps and then to 100 K, and relaxed it. r²SCAN at 500 eV (PAW, Γ point, dipole correction) then relaxed it for up to 12 steps, towards 0.12 eV/Å. Atoms tagged 0 stayed where the potentials put them, and those tagged 2 moved as one body. The undoped stacks' and crystalline oxides' values were calculated beforehand in the DFT code, with the same PAW files. A threshold shift is the vacuum step of a blank, which is the same stack with a layer of HfO₂, less this stack's. In trials with P alone, no chain of bonds joined the silica to the hafnia in 3 of 16 cells. The shift of such a cell is that of two separate faces with the oxide between them, and not of a bonded gate stack.", "check_against_measurements": "This method missed its check: for six elements, differences between mean shifts were 0.32 V off, where 0.25 was allowed and predicting no change gives 0.44. That supports a large change's direction, and not its size. The other quantities are unchecked. No measured shift was compared for Be. No measured shift was compared for P.", "limits": "There is no silicon channel, gate metal or fixed charge, and the layer was put at the interface by hand. The potentials have no explicit long-range electrostatics. PET-MAD's energies favour large dipoles more than r²SCAN's do, so it probably exaggerates differences between layers. The slab's free faces can set its gap. The melt's height is fixed by an assumed volume for each oxide, which the added thickness mostly repeats.", "note": "This is one small glass. Its step scatters from glass to glass by 0.6 to 1.2 V, depending on the layer, so only the mean of many is a prediction. A state's shares are as the DFT code divides it among the atoms, and another division would give other shares.", "zero_of_the_shifts": "The blank only adds HfO₂ to HfO₂, which should shift nothing, yet its vacuum step lies 0.26 ± 0.05 V from that of the stack with no layer, for an unknown cause. So the zero of these shifts is unsure by about that much, and those from the blank were mostly more negative than the measured ones. This layer's mean shift is negative from the blank and positive from the stack with no layer, so the calculation doesn't show which way it moves a threshold.", "threshold_shift_of_all_cells_V": {"mean": -0.254, "standard_error": 0.106, "cells": 126, "mean_from_the_stack_with_no_layer": 0.026}, "r2SCAN": {"vacuum_step_hafnia_less_silica_eV": -0.714, "slab_gap_eV": 3.996, "highest_filled_state_shares": {"Si": 0.0, "O": 0.96, "Hf": 0.04, "P": 0.0, "Be": 0.0}, "lowest_empty_state_shares": {"Si": 0.0, "O": 0.38, "Hf": 0.61, "P": 0.0, "Be": 0.01}, "threshold_shift_V": -1.118, "largest_force_left_eV_per_angstrom": 0.079, "dopants": {"Be": {"effective_coordination_number": 3.51, "oxygen_bond_angstrom": 1.601, "share_of_its_oxygens_on_Si": 0.07, "share_of_its_oxygens_on_Hf": 0.73}, "P": {"effective_coordination_number": 3.95, "oxygen_bond_angstrom": 1.533, "share_of_its_oxygens_on_Si": 0.31, "share_of_its_oxygens_on_Hf": 0.44}}, "Si_O_Si_bridges": 42, "oxygens_on_one_Si": 12, "O_O_bonds": 0}, "structure_from_the_learned_potentials": {"cell_angstrom": [10.5, 10.5, 29.0], "elements": "Si O O O O Si O Si O O O O O O O O Si O O O O Si Si O Si Si Si Si O O O O O O O O O Si O O O Si Si O O O Si O Si Si Si Si O O Si O O O O O O O Si Si O O Si Si O Si O O Hf O O O Hf O O Hf O Hf Hf Hf O O O Hf Hf Hf O O O O O O O O O O O Hf O Hf Hf O O O Hf Hf O Hf O Hf O O O O O Hf Hf O O O O O Hf O O O O Hf Hf O Hf O O O O O O O Hf Hf P O O Be Be Be O O P O O O O Be O O O O O P O P", "tags": "1111100110011010000000000111011101111111110010011001101101101011000000012121111111212112121212121221222211211111112122222122211122122111222212221111111111111111111111", "positions_angstrom": [[2.563, 0.05, 11.183], [6.59, 4.5, 11.949], [8.864, 1.647, 15.453], [4.52, 8.342, 12.269], [3.97, 0.001, 10.402], [8.188, 0.898, 6.87], [1.486, 5.811, 5.221], [5.871, 1.264, 12.991], [0.758, 5.078, 12.455], [5.612, 6.841, 7.218], [10.018, 4.666, 8.48], [8.071, 3.527, 9.722], [9.359, 3.326, 13.406], [2.063, 1.444, 7.841], [8.538, 9.325, 10.672], [3.98, 1.221, 5.892], [5.26, 0.381, 6.463], [0.76, 6.857, 7.536], [5.217, 0.581, 8.064], [10.128, 4.132, 5.974], [8.543, 2.496, 7.197], [6.962, 6.324, 8.016], [1.515, 7.2, 6.13], [6.756, 0.891, 6.058], [4.861, 9.972, 9.172], [1.994, 5.372, 11.439], [9.263, 2.432, 10.056], [8.638, 1.935, 13.88], [9.312, 0.175, 5.896], [2.405, 1.484, 11.874], [8.883, 5.271, 11.454], [3.021, 4.11, 11.577], [3.102, 7.544, 6.344], [2.283, 9.291, 12.211], [3.144, 5.652, 15.595], [4.859, 2.226, 12.191], [6.224, 9.376, 9.751], [2.233, 2.284, 15.294], [1.385, 10.413, 10.103], [10.256, 1.706, 9.014], [6.732, 5.671, 9.523], [4.65, 5.121, 15.338], [1.259, 4.335, 5.934], [4.125, 8.691, 8.479], [1.553, 5.619, 9.879], [7.865, 5.227, 7.151], [2.407, 1.551, 6.211], [9.041, 0.572, 12.984], [9.924, 4.223, 12.178], [0.943, 5.465, 8.357], [9.067, 4.085, 7.229], [7.726, 9.168, 9.212], [7.037, 2.159, 13.645], [0.387, 9.993, 7.76], [8.18, 0.097, 11.662], [3.352, 1.976, 16.398], [1.448, 0.438, 5.515], [8.277, 1.354, 10.689], [5.209, 3.908, 16.151], [7.754, 7.709, 8.449], [10.314, 3.109, 11.069], [8.077, 10.421, 8.215], [7.559, 4.794, 10.611], [3.316, 2.724, 12.406], [0.643, 8.482, 5.578], [5.111, 9.277, 6.139], [0.287, 9.986, 6.137], [4.492, 8.036, 7.022], [2.027, 2.975, 5.477], [0.948, 0.635, 8.761], [1.867, 4.512, 7.438], [2.996, 2.889, 13.961], [8.461, 9.696, 22.24], [8.048, 2.719, 20.06], [4.58, 9.689, 23.727], [5.419, 3.965, 19.251], [1.883, 0.811, 19.57], [8.648, 0.527, 17.67], [0.931, 9.236, 19.487], [4.589, 2.783, 17.756], [5.343, 6.529, 15.955], [6.0, 8.069, 19.461], [0.627, 0.935, 23.337], [7.342, 6.472, 16.402], [7.346, 0.947, 21.957], [0.27, 4.64, 18.269], [2.609, 6.795, 12.01], [5.878, 0.942, 23.351], [1.608, 4.58, 19.676], [3.218, 6.18, 22.246], [3.804, 1.386, 19.13], [1.772, 9.682, 23.765], [8.58, 6.259, 20.123], [4.581, 6.184, 23.728], [2.853, 4.268, 18.099], [1.773, 6.18, 23.765], [3.33, 5.944, 20.155], [7.026, 6.196, 23.779], [1.776, 2.681, 23.764], [0.915, 6.615, 19.932], [4.631, 4.44, 21.763], [0.629, 7.933, 23.342], [4.627, 0.937, 21.765], [0.628, 4.432, 23.341], [10.378, 0.542, 16.394], [7.733, 4.999, 17.586], [4.584, 2.692, 23.72], [0.933, 1.083, 17.919], [9.812, 7.892, 19.642], [2.474, 7.845, 19.439], [1.789, 2.676, 20.282], [7.604, 0.845, 19.33], [6.616, 0.053, 12.167], [1.419, 5.08, 16.735], [9.874, 0.947, 21.754], [8.684, 7.628, 15.437], [9.878, 7.941, 21.758], [4.631, 7.932, 21.768], [9.831, 9.696, 23.712], [5.877, 4.442, 23.353], [8.464, 6.196, 22.246], [6.094, 8.72, 14.372], [7.349, 7.944, 21.96], [7.027, 2.693, 23.773], [7.023, 9.693, 23.77], [8.5, 9.528, 20.08], [7.387, 4.645, 19.469], [5.945, 10.171, 19.705], [2.1, 0.932, 21.949], [9.832, 6.19, 23.719], [6.01, 6.149, 20.085], [8.462, 2.696, 22.242], [3.217, 9.683, 22.248], [3.303, 9.739, 20.179], [3.632, 7.66, 16.323], [6.99, 7.782, 17.848], [9.875, 4.444, 21.757], [2.104, 7.931, 21.956], [7.348, 4.449, 21.962], [2.1, 4.432, 21.951], [6.458, 1.768, 17.81], [9.834, 2.692, 23.714], [5.88, 7.94, 23.355], [3.216, 2.684, 22.243], [10.038, 7.699, 16.158], [4.332, 7.952, 18.383], [1.253, 1.023, 15.038], [5.843, 8.134, 12.992], [7.487, 1.124, 16.699], [4.794, 5.124, 20.15], [6.746, 0.083, 15.814], [4.454, 9.515, 16.079], [6.452, 5.467, 13.194], [2.118, 7.257, 17.516], [7.33, 5.305, 14.414], [4.968, 0.462, 14.109], [9.724, 7.513, 17.657], [4.57, 0.336, 20.039], [6.57, 6.854, 12.588], [2.984, 7.978, 14.255], [0.383, 6.536, 15.654], [1.208, 3.474, 15.709], [4.981, 5.159, 13.703], [3.117, 8.076, 12.755], [0.164, 9.084, 15.952], [5.583, 9.937, 15.145]]}, "structure_after_r2SCAN": {"cell_angstrom": [10.5, 10.5, 29.0], "elements": "Si O O O O Si O Si O O O O O O O O Si O O O O Si Si O Si Si Si Si O O O O O O O O O Si O O O Si Si O O O Si O Si Si Si Si O O Si O O O O O O O Si Si O O Si Si O Si O O Hf O O O Hf O O Hf O Hf Hf Hf O O O Hf Hf Hf O O O O O O O O O O O Hf O Hf Hf O O O Hf Hf O Hf O Hf O O O O O Hf Hf O O O O O Hf O O O O Hf Hf O Hf O O O O O O O Hf Hf P O O Be Be Be O O P O O O O Be O O O O O P O P", "tags": "1111100110011010000000000111011101111111110010011001101101101011000000012121111111212112121212121221222211211111112122222122211122122111222212221111111111111111111111", "positions_angstrom": [[2.556, 0.075, 11.149], [6.64, 4.456, 11.862], [8.815, 1.707, 15.369], [4.533, 8.276, 12.08], [3.965, 0.016, 10.378], [8.188, 0.898, 6.87], [1.486, 5.811, 5.221], [5.852, 1.267, 12.881], [0.78, 5.058, 12.418], [5.612, 6.841, 7.218], [10.018, 4.666, 8.48], [8.085, 3.513, 9.654], [9.328, 3.351, 13.325], [2.063, 1.444, 7.841], [8.556, 9.322, 10.651], [3.98, 1.221, 5.892], [5.26, 0.381, 6.463], [0.76, 6.857, 7.536], [5.217, 0.581, 8.064], [10.128, 4.132, 5.974], [8.543, 2.496, 7.197], [6.962, 6.324, 8.016], [1.515, 7.2, 6.13], [6.756, 0.891, 6.058], [4.861, 9.972, 9.172], [2.0, 5.398, 11.406], [9.273, 2.428, 10.021], [8.595, 1.976, 13.795], [9.312, 0.175, 5.896], [2.381, 1.55, 11.735], [8.923, 5.281, 11.355], [3.062, 4.163, 11.476], [3.102, 7.544, 6.344], [2.328, 9.339, 12.201], [3.236, 5.64, 15.43], [4.863, 2.215, 12.035], [6.227, 9.369, 9.736], [2.197, 2.257, 15.083], [1.372, 10.38, 10.084], [10.257, 1.703, 8.976], [6.726, 5.658, 9.494], [4.727, 5.081, 15.188], [1.259, 4.335, 5.934], [4.125, 8.691, 8.479], [1.547, 5.644, 9.856], [7.865, 5.227, 7.151], [2.407, 1.551, 6.211], [9.029, 0.591, 12.95], [9.938, 4.233, 12.116], [0.943, 5.465, 8.357], [9.067, 4.085, 7.229], [7.731, 9.165, 9.207], [7.001, 2.183, 13.534], [0.387, 9.993, 7.76], [8.186, 0.098, 11.628], [3.287, 1.891, 16.196], [1.448, 0.438, 5.515], [8.287, 1.356, 10.655], [5.221, 3.774, 15.884], [7.754, 7.709, 8.449], [10.33, 3.111, 11.015], [8.077, 10.421, 8.215], [7.592, 4.781, 10.544], [3.338, 2.754, 12.266], [0.643, 8.482, 5.578], [5.111, 9.277, 6.139], [0.287, 9.986, 6.137], [4.492, 8.036, 7.022], [2.027, 2.975, 5.477], [0.948, 0.635, 8.761], [1.867, 4.512, 7.438], [3.046, 2.891, 13.818], [8.454, 9.604, 21.939], [8.059, 2.628, 19.773], [4.573, 9.597, 23.425], [5.41, 3.882, 18.97], [1.874, 0.726, 19.288], [8.669, 0.403, 17.448], [0.906, 9.148, 19.185], [4.59, 2.684, 17.492], [5.464, 6.424, 15.872], [6.107, 7.993, 19.304], [0.619, 0.842, 23.036], [7.487, 6.485, 16.235], [7.338, 0.855, 21.656], [0.282, 4.624, 17.963], [2.545, 6.84, 11.961], [5.87, 0.85, 23.05], [1.601, 4.494, 19.376], [3.211, 6.088, 21.945], [3.8, 1.312, 18.874], [1.764, 9.59, 23.464], [8.562, 6.185, 19.823], [4.573, 6.091, 23.427], [2.85, 4.211, 17.815], [1.765, 6.087, 23.464], [3.326, 5.852, 19.863], [7.018, 6.103, 23.478], [1.768, 2.588, 23.463], [0.91, 6.543, 19.64], [4.623, 4.347, 21.462], [0.621, 7.84, 23.04], [4.619, 0.845, 21.464], [0.62, 4.34, 23.039], [10.362, 0.493, 16.158], [7.754, 4.925, 17.332], [4.576, 2.599, 23.419], [0.943, 1.032, 17.638], [9.812, 7.786, 19.32], [2.492, 7.768, 19.186], [1.763, 2.588, 19.98], [7.582, 0.754, 19.063], [6.616, 0.054, 12.086], [1.451, 5.079, 16.455], [9.866, 0.854, 21.452], [8.746, 7.621, 15.068], [9.87, 7.849, 21.457], [4.623, 7.84, 21.467], [9.823, 9.604, 23.41], [5.87, 4.35, 23.052], [8.456, 6.103, 21.945], [6.034, 8.647, 14.206], [7.341, 7.852, 21.659], [7.019, 2.601, 23.472], [7.016, 9.601, 23.469], [8.442, 9.388, 19.792], [7.372, 4.546, 19.196], [5.922, 10.091, 19.454], [2.092, 0.84, 21.648], [9.824, 6.098, 23.418], [6.012, 6.05, 19.838], [8.454, 2.604, 21.941], [3.209, 9.591, 21.946], [3.285, 9.663, 19.888], [3.78, 7.623, 16.207], [7.06, 7.784, 17.654], [9.868, 4.352, 21.456], [2.097, 7.838, 21.655], [7.341, 4.357, 21.661], [2.093, 4.339, 21.65], [6.471, 1.675, 17.546], [9.826, 2.6, 23.412], [5.872, 7.847, 23.054], [3.209, 2.592, 21.941], [10.08, 7.655, 15.822], [4.401, 7.854, 18.228], [1.184, 1.035, 14.766], [5.858, 8.09, 12.806], [7.554, 1.08, 16.456], [4.794, 5.047, 19.864], [6.847, 0.029, 15.53], [4.555, 9.515, 16.004], [6.506, 5.476, 13.061], [2.158, 7.249, 17.255], [7.395, 5.306, 14.262], [4.946, 0.437, 13.98], [9.675, 7.34, 17.294], [4.551, 0.248, 19.761], [6.635, 6.839, 12.406], [3.109, 7.996, 14.163], [0.464, 6.534, 15.304], [1.195, 3.478, 15.445], [5.034, 5.207, 13.554], [3.157, 8.089, 12.666], [0.203, 9.048, 15.745], [5.614, 9.898, 14.978]]}, "run_times": ["melt and quench of 2 cells with the learned potential PET-MAD, 64 runs (166 atoms): 2,256 to 5,092 s each on 4 vCPUs (AMD EPYC, Intel Xeon).", "r²SCAN relaxation, 126 runs (166 atoms): 120 to 810 s each on 16 vCPUs (AMD EPYC, Intel Xeon).", "HSE06 single point, 4 runs (166 atoms): 592 to 668 s each on 16 vCPUs (AMD EPYC, Intel Xeon)."]}